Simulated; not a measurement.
{"formula": "Ho2O2S", "space_group": "P-3m1", "property": "phonon spectrum", "method": {"name": "harmonic phonons by finite displacements in r²SCAN", "program": "Our DFT code for the forces and phonopy 4.13 for the interpolation, with our own scripts for the force constants and sums", "known_error": "In our tests of r²SCAN on insulators without moments, the highest optical frequency at Γ, without any longitudinal shift, was typically 1.3% from the measured one (91 crystals) and the entropy at 298 K 1.2% (62), with nine in ten within about 6 and 4%, but one soft polar mode was 30% too low."}, "notes": ["The force constants are from frozen waves at 8 distinct wavevectors, on a superlattice that is at least 13 Å across.", "The LO–TO splitting is from Born charges and ε∞ found by perturbation theory in our DFT code with r²SCAN.", "The optical frequencies at Γ are without the shift of the longitudinal modes.", "The sums over the modes are given whether or not the crystal survives to each temperature, and leave out anharmonicity and thermal expansion.", "The sums also lack the part of the 4f electrons that are held in the core.", "An instability between the calculated wavevectors could be missed, as could a weak one to a uniform strain.", "The Debye temperature is that of a Debye spectrum with the same mean frequency, and can lie far from the usual one, which rests on the sound waves.", "The dispersion's lines are in the reciprocal axes of the conventional cell, and run from Γ up to the wave that doubles the primitive cell. A point with * is interpolated, which is least sure for the lowest branches, and can make a real mode imaginary. At ζ = 0 the longitudinal modes have their shift for that direction.", "Our tests of these vibrations against measurement had no crystal with a partly filled 4f shell in the core.", "The remaining notes are on the crystal's structure and ground state.", "Ho is calculated as trivalent, with its 4f electrons held in the core, so their moment and levels are left out. Its PAW file is pslibrary's, regenerated with an added f projector that was set by agreement with VASP.", "The gap in r²SCAN is usually too narrow, but the 4f levels that are left out, above all Pr's and Tb's, can really lie inside a wide gap, and make the real one narrower still."], "caution": "The crystal's structure or ground state is in some doubt; see the notes after the results.", "values": {"has_imaginary_modes": false, "highest_frequency_cm-1": 565, "optical_frequencies_at_gamma_cm-1": [108, 108, 194, 206, 206, 250, 384, 384, 452, 454, 454, 482], "highest_longitudinal_frequency_at_gamma_cm-1": 564, "frequencies_at_zone_boundary_cm-1": {"A": [63, 63, 91, 91, 107, 152, 205, 205, 341, 388, 388, 451, 451, 481, 565], "L": [91, 100, 126, 128, 183, 211, 223, 251, 261, 342, 375, 384, 461, 519, 543], "M": [95, 119, 123, 124, 184, 195, 226, 247, 266, 341, 374, 385, 461, 510, 551]}, "dispersion_cm-1": {"(ζ, 0, 0)": {"ζ = 0": [0, 0, 0, 108, 108, 194, 206, 243, 250, 384, 452, 454, 454, 482, 531], "ζ = 1/8*": [36, 40, 66, 110, 121, 188, 210, 247, 251, 379, 413, 454, 468, 487, 536], "ζ = 1/4": [65, 75, 117, 121, 150, 175, 217, 252, 256, 363, 380, 439, 458, 507, 542], "ζ = 3/8*": [87, 101, 122, 136, 177, 180, 224, 249, 263, 346, 368, 407, 461, 512, 547], "ζ = 1/2": [95, 119, 123, 124, 184, 195, 226, 247, 266, 341, 374, 385, 461, 510, 551]}, "(ζ, ζ, 0)": {"ζ = 0": [0, 0, 0, 108, 108, 194, 206, 243, 250, 384, 452, 454, 454, 482, 531], "ζ = 1/6*": [79, 83, 121, 134, 155, 172, 223, 254, 254, 363, 374, 423, 461, 517, 536], "ζ = 1/4": [104, 110, 123, 157, 174, 181, 236, 252, 255, 344, 363, 390, 472, 528, 529], "ζ = 1/3*": [115, 115, 122, 172, 179, 179, 246, 246, 256, 337, 369, 369, 481, 527, 527], "ζ = 1/2": [95, 119, 123, 124, 184, 195, 226, 247, 266, 341, 374, 385, 461, 510, 551]}, "(0, 0, ζ)": {"ζ = 0": [0, 0, 0, 108, 108, 194, 206, 206, 337, 384, 384, 454, 454, 482, 564], "ζ = 1/8*": [21, 21, 33, 106, 106, 190, 206, 206, 337, 384, 384, 454, 454, 482, 564], "ζ = 1/4*": [40, 40, 65, 102, 102, 179, 206, 206, 339, 386, 386, 453, 453, 481, 564], "ζ = 3/8*": [55, 55, 93, 95, 95, 162, 206, 206, 340, 388, 388, 451, 451, 481, 565], "ζ = 1/2": [63, 63, 91, 91, 107, 152, 205, 205, 341, 388, 388, 451, 451, 481, 565]}}, "density_of_states": {"bin_width_cm-1": 40, "percent_of_modes": [0, 3, 14, 10, 11, 8, 12, 0, 5, 11, 4, 7, 5, 9, 0]}, "mean_frequency_cm-1": 277, "mean_frequency_by_element_cm-1": {"Ho": 140, "O": 429, "S": 249}, "debye_temperature_of_the_mean_frequency_K": 532, "widest_gap_cm-1": 0, "zero_point_energy_meV_per_atom": 51.6, "vibrational_free_energy_meV_per_atom": {"50 K": 51, "100 K": 49, "200 K": 37, "298 K": 16, "600 K": -86, "1000 K": -280}, "vibrational_entropy_J_per_K_mol_atoms": {"50 K": 1.8, "100 K": 6.6, "200 K": 16.4, "298 K": 24.1, "600 K": 40.0, "1000 K": 52.4}, "isochoric_heat_capacity_J_per_K_mol_atoms": {"50 K": 4.1, "100 K": 10.3, "200 K": 17.7, "298 K": 21.0, "600 K": 23.8, "1000 K": 24.5}, "isochoric_specific_heat_at_298_K_J_per_g_K": 0.266, "mean_on_site_force_constant_N_per_m": {"Ho": 228, "O": 182, "S": 123}, "rms_displacement_along_one_axis_at_298_K_Å": {"Ho": 0.062, "O": 0.072, "S": 0.072}, "rms_displacement_along_one_axis_at_0_K_Å": {"Ho": 0.029, "O": 0.052, "S": 0.047}, "rms_displacement_by_axis_at_298_K_Å": {"Ho": {"c": 0.062, "perpendicular to c": 0.061}, "O": {"c": 0.07, "perpendicular to c": 0.073}, "S": {"c": 0.068, "perpendicular to c": 0.074}}}, "structure": {"cell": {"a": 3.761, "c": 6.551}, "sites": [["Ho", "2d", "1/3", "2/3", 0.2834], ["O", "2d", "1/3", "2/3", 0.6289], ["S", "1a", 0, 0, 0]], "relaxed_in": "r²SCAN", "starting_structure": "a calculated one from the Materials Project"}, "ground_state": {"method": "r²SCAN", "program": "our DFT code", "energy_above_hull_meV_per_atom": 0, "magnetic_order_without_4f_moments": "none"}, "repeats": [{"of": "harmonic phonons", "report": ["VASP repeated the harmonic phonons with r²SCAN, on our DFT code's structure, at all its wavevectors. The Born charges and ε∞ are our DFT code's.", "Stability of the harmonic phonons in r²SCAN: no mode is imaginary at the wavevectors that were calculated, and the interpolation finds none between them, though it can miss a weak instability to a uniform strain.", "At Γ the optical modes are at 107 (×2), 193, 204 (×2), 247, 377 (×2), 449 (×2), 451 and 478 cm⁻¹. That is without the field of a longitudinal wave, with which the highest is 562 cm⁻¹. The whole spectrum's top is 563 cm⁻¹.", "On the zone's boundary, where a wave doubles the cell, the lowest mode at each point is 62 cm⁻¹ at A, 90 cm⁻¹ at L and 95 cm⁻¹ at M. The softest has 93% of its kinetic energy on Ho, and moves the atoms mostly perpendicular to c. Ho moves furthest.", "The spectrum has no gap wider than 6 cm⁻¹.", "The mean frequency is 275 cm⁻¹. By element it is 139 for Ho, 424 for O and 248 for S. At 298 K the root-mean-square displacement along one axis, averaged over all directions, is 0.062 Å for Ho, 0.072 Å for O and 0.072 Å for S.", "The zero-point energy is 51.1 meV per atom, and the vibrational free energy, with it, is 16 meV per atom at 298 K, −88 at 600 K and −282 at 1000 K. At 298 K the entropy is 24.3 and the heat capacity at constant volume 21.1 J/(K·mol of atoms), which is 84% of 3R. These leave out anharmonicity and thermal expansion.", "For this check both codes moved the atoms by about 0.025 Å, and not the first run's 0.003, so our test by energy that the electrons kept their state is looser. VASP's energy at rest isn't tested, since the codes' energies can't be compared.", "The f projector that our DFT code uses for Ho was set by agreement with VASP, so the two codes aren't wholly independent here.", "VASP repeated the forces on our DFT code's structure."], "run_times": {"this_calculation": ["Our DFT code, r²SCAN single point, 21 runs: from 12 s (5 atoms, 192 k-points) to 34 s (10 atoms, 96 k-points) on 4 vCPUs (Intel Xeon), summing to 8.6 min.", "Our DFT code, r²SCAN single point, 19 runs (20 atoms, 48 k-points): 6 to 30 s each on 16 vCPUs, summing to 5.4 min.", "phonopy, phonon spectrum and thermal properties from given force constants (5 atoms): 3 s on 4 vCPUs (Intel Xeon)."]}}], "notes_on_the_results": {"notes": ["The zone's boundary is listed only where a wave doubles the cell. The softest mode there has 93% of its kinetic energy on Ho, and moves the atoms mostly perpendicular to c. Ho moves furthest.", "The spectrum has no gap wider than 6 cm⁻¹.", "The remaining notes are on the crystal's structure and ground state.", "Learned potentials relaxed some other structures of this formula and put them higher, and DFT didn't calculate them, so one may still be lower."]}, "run_times": {"this_property": ["Our DFT code, r²SCAN single point, 22 runs: from 9 s (5 atoms, 192 k-points) to 22 s (10 atoms, 96 k-points) on 4 vCPUs (AMD EPYC), summing to 5.7 min.", "Our DFT code, r²SCAN single point, 19 runs (20 atoms, 48 k-points): 9 to 17 s each on 16 vCPUs (AMD EPYC), summing to 4.1 min.", "Our DFT code, r²SCAN DFPT permittivity and Born charges with their ground state (5 atoms, 144 k-points, 144-point k-mesh for the field's response in a reduced basis, 400-point k-mesh for the sum of the electric susceptibility): 57 s on 4 vCPUs (AMD EPYC).", "phonopy, phonon spectrum and thermal properties from given force constants (5 atoms): 1 s on 4 vCPUs (AMD EPYC).", "phonopy, phonon density of states from given force constants (5 atoms): 1 s on 4 vCPUs (AMD EPYC).", "phonopy, phonon dispersion from given force constants (5 atoms): 1 s on 4 vCPUs (AMD EPYC).", "Together these used 93 vCPU-minutes."]}}